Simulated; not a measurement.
{"material": "amorphous Ta₇₅Zr₂₅ oxide", "family": "optical oxide films and glasses", "design": {"base": "Ta", "second": "Zr", "second_percent": 25, "third": null, "third_percent": 0, "fourth": null, "fourth_percent": 0}, "nominal_atomic_percent": {"O": 70.37, "Ta": 22.22, "Zr": 7.41}, "method": "One cell of this glass, which learned potentials quenched from the melt and DFT then relaxed. One cell's values scatter about the glass's. Springs kept the hot anions from pairing. So fast a quench leaves more disorder than a real glass has, and the composition may really crystallise or unmix. VASP then calculated the cells in r²SCAN+rVV10 at one k-point, without spin. A cell counts as relaxed if no force is over 0.15 eV/Å. A learned potential proposes how the ions follow a strain or a field, and directions in which it slides are pinned. That can leave one cell's modulus a fifth too high. The moduli are Voigt's averages, an upper bound. Neighbours are counted within 1.32 times the cation's usual distance to its three nearest anions, and their means are over the cations. The mean bond length averages each kind of bond's median. The formation energy is from the elements' crystals and molecules, whose runs had their own cutoff and k-meshes, with no correction. The electrons' responses are plain r²SCAN's. The spectrum is of independent electrons on a finer mesh, with the empty bands raised by HSE06's shift. Tauc's line is fitted where α is 30,000 to 200,000 per cm, and no gap is given where it ends well below the cells' lowest transitions. The index is at 633 nm, from ε∞ in a finite field, with that spectrum's dispersion.", "check_against_measurements": {"summary": "Against measurements on dense films and bulk glasses of oxides and oxynitrides, this method's mean error, and its root-mean-square error in a change, were: density 1% low and 5% (45 cases); Young's modulus 18% low and 21% (29 cases); index 1% high and 3% (34 cases); dielectric constant κ 3% low and 37% (76 cases); Tauc gap 13% low and 23% (31 cases, and 1 with no value). Over amorphous materials of all sorts, they were 1% high and 2% for 50 bond lengths, and 1% high and 13% for 53 coordination numbers. No formation energy or thermal conductivity was compared.", "properties": {"density": {"bar": "met", "least_change_taken_as_resolved": "12%"}, "Young's modulus": {"bar": "missed, with an error in a change of 21% (23% among films), against a bar of 11% and 64% for predicting no change", "least_change_taken_as_resolved": "26%"}, "refractive index": {"bar": "missed, with an error in a change of 4.1% among films, against a bar of 3.5% and 19% for predicting no change", "least_change_taken_as_resolved": "7%"}, "dielectric constant κ": {"bar": "missed, with an error in a change of 37% (45% among films), against a bar of 15% and 90% for predicting no change", "least_change_taken_as_resolved": "57%"}, "Tauc gap": {"bar": "missed, with an error in a change of 23%, against a bar of 9% and 39% for predicting no change", "least_change_taken_as_resolved": "26%"}, "mean bond length": {"bar": "missed, with an error in a change of 2.7% among films, against a bar of 2% and 22% for predicting no change", "least_change_taken_as_resolved": "4%"}, "mean coordination number": {"bar": "missed, with an error in a change of 13% (15% among films), against a bar of 10% and 69% for predicting no change", "least_change_taken_as_resolved": "17%"}}}, "atoms_in_the_cell": {"O": 69, "Ta": 22, "Zr": 7}, "density_g_per_cm3": 7.29, "youngs_modulus_gpa": 106.246, "mean_coordination": 5.931, "mean_bond_length_angstrom": 2.008, "formation_energy_ev_per_atom": -3.162, "static_dielectric_constant": 19.496, "refractive_index": 2.134, "tauc_gap_ev": 4.729, "bulk_modulus_gpa": 83.7, "shear_modulus_gpa": 41.23, "electronic_dielectric_constant": 4.372, "hse06_gap_between_levels_at_gamma_ev": 4.772, "failures": [], "structure_from_the_learned_potential": {"cubic_cell_side_angstrom": 10.966, "positions_angstrom": {"O": [[10.125, 5.18, 3.799], [1.385, 2.097, 9.873], [4.735, 8.464, 5.928], [6.534, 10.678, 8.488], [0.959, 7.165, 3.006], [8.792, 3.273, 4.329], [9.13, 10.246, 10.039], [8.547, 0.857, 7.461], [1.451, 0.438, 2.835], [4.068, 3.983, 6.178], [9.688, 9.772, 6.447], [0.759, 4.588, 6.05], [6.859, 3.214, 7.322], [9.774, 0.633, 4.379], [0.105, 9.117, 0.881], [7.188, 8.145, 7.174], [5.757, 5.94, 7.435], [4.294, 5.042, 2.014], [6.759, 0.532, 0.039], [2.901, 7.308, 10.12], [9.431, 0.345, 1.767], [10.299, 8.98, 3.579], [3.187, 0.405, 6.851], [2.983, 6.42, 6.842], [8.186, 7.559, 3.787], [5.596, 8.239, 3.285], [2.561, 9.505, 1.113], [1.546, 9.865, 9.279], [3.33, 6.448, 4.308], [8.188, 9.008, 1.472], [3.57, 7.268, 1.685], [2.534, 2.766, 7.521], [7.96, 5.17, 5.929], [4.842, 8.717, 8.876], [2.869, 9.006, 3.76], [2.268, 2.749, 1.317], [5.167, 1.22, 5.446], [3.673, 2.245, 3.791], [3.94, 0.422, 9.694], [3.482, 4.327, 10.279], [0.602, 6.635, 7.719], [10.701, 4.426, 10.703], [8.902, 6.238, 10.068], [7.424, 0.916, 3.282], [1.432, 8.684, 6.127], [4.79, 10.901, 2.784], [10.028, 6.835, 5.588], [8.61, 2.679, 1.223], [9.229, 1.899, 9.666], [0.271, 7.261, 10.331], [7.783, 3.955, 9.78], [1.61, 1.959, 5.095], [1.863, 4.288, 3.477], [9.725, 8.167, 8.426], [1.927, 5.45, 0.912], [9.571, 4.679, 7.936], [7.261, 9.716, 4.847], [7.396, 8.388, 9.725], [0.505, 0.619, 7.372], [10.896, 2.647, 2.758], [5.535, 6.324, 10.258], [9.524, 6.584, 1.502], [5.207, 9.272, 0.569], [6.143, 3.357, 4.525], [5.747, 2.78, 2.203], [5.899, 5.783, 4.551], [9.751, 2.774, 6.529], [1.388, 4.715, 8.911], [7.273, 5.108, 1.903]], "Ta": [[10.621, 5.829, 9.194], [9.897, 6.963, 3.296], [1.7, 3.689, 10.763], [5.999, 4.537, 6.149], [10.713, 8.079, 6.768], [9.173, 2.026, 3.021], [5.428, 10.376, 9.951], [1.8, 2.273, 3.142], [1.616, 8.667, 10.635], [2.367, 5.88, 2.762], [2.19, 4.712, 7.152], [8.48, 3.043, 8.288], [4.37, 9.08, 2.254], [3.386, 1.958, 5.858], [8.585, 0.802, 0.104], [5.865, 4.536, 2.933], [9.667, 4.57, 5.58], [6.102, 7.418, 8.706], [3.877, 6.014, 0.134], [3.093, 7.853, 5.507], [5.581, 1.439, 3.607], [10.028, 0.824, 6.3]], "Zr": [[2.185, 0.783, 8.559], [8.253, 9.744, 8.088], [9.216, 8.219, 10.965], [8.679, 4.682, 0.48], [8.443, 9.871, 3.266], [6.588, 7.907, 5.112], [1.134, 9.506, 2.703]]}}, "structure_relaxed_by_dft": {"cubic_cell_side_angstrom": 10.924, "positions_angstrom": {"O": [[10.066, 5.143, 3.74], [1.323, 2.076, 9.879], [4.754, 8.462, 5.934], [6.503, 10.635, 8.377], [0.95, 7.148, 2.991], [8.712, 3.263, 4.309], [9.155, 10.197, 9.953], [8.546, 0.877, 7.44], [1.449, 0.449, 2.795], [4.025, 3.98, 6.167], [9.708, 9.743, 6.447], [0.735, 4.561, 5.993], [6.821, 3.178, 7.278], [9.725, 0.616, 4.353], [0.102, 9.065, 0.876], [7.188, 8.078, 7.173], [5.723, 5.898, 7.445], [4.261, 5.008, 2.007], [6.784, 0.532, 10.907], [2.908, 7.256, 10.069], [9.444, 0.345, 1.763], [10.256, 8.949, 3.595], [3.147, 0.391, 6.851], [2.999, 6.417, 6.803], [8.139, 7.527, 3.747], [5.617, 8.265, 3.293], [2.557, 9.453, 1.107], [1.544, 9.806, 9.218], [3.34, 6.45, 4.288], [8.16, 9.006, 1.458], [3.584, 7.239, 1.678], [2.501, 2.774, 7.521], [7.907, 5.187, 5.902], [4.829, 8.67, 8.843], [2.869, 8.989, 3.745], [2.262, 2.752, 1.321], [5.123, 1.218, 5.457], [3.642, 2.257, 3.809], [3.942, 0.431, 9.691], [3.459, 4.295, 10.216], [0.634, 6.551, 7.64], [10.626, 4.429, 10.664], [8.802, 6.216, 10.0], [7.38, 0.882, 3.271], [1.443, 8.667, 6.105], [4.738, 10.877, 2.77], [10.006, 6.792, 5.52], [8.558, 2.655, 1.213], [9.267, 1.917, 9.638], [0.266, 7.224, 10.274], [7.715, 3.89, 9.732], [1.545, 1.912, 5.091], [1.859, 4.283, 3.497], [9.693, 8.045, 8.369], [1.913, 5.434, 0.909], [9.514, 4.648, 7.889], [7.309, 9.665, 4.936], [7.367, 8.417, 9.702], [0.514, 0.641, 7.396], [10.841, 2.666, 2.762], [5.558, 6.291, 10.267], [9.489, 6.558, 1.461], [5.217, 9.249, 0.557], [6.107, 3.337, 4.519], [5.735, 2.769, 2.198], [5.861, 5.762, 4.552], [9.717, 2.767, 6.482], [1.345, 4.703, 8.901], [7.247, 5.108, 1.905]], "Ta": [[10.538, 5.822, 9.138], [9.855, 6.938, 3.26], [1.663, 3.695, 10.723], [5.96, 4.503, 6.146], [10.691, 8.029, 6.722], [9.121, 2.014, 2.999], [5.439, 10.334, 9.889], [1.781, 2.284, 3.128], [1.623, 8.613, 10.583], [2.366, 5.869, 2.763], [2.144, 4.743, 7.131], [8.455, 2.993, 8.237], [4.366, 9.057, 2.238], [3.33, 1.955, 5.866], [8.612, 0.788, 0.087], [5.84, 4.525, 2.931], [9.611, 4.557, 5.535], [6.098, 7.369, 8.7], [3.88, 5.965, 0.137], [3.109, 7.868, 5.483], [5.545, 1.443, 3.619], [10.039, 0.833, 6.266]], "Zr": [[2.179, 0.789, 8.578], [8.23, 9.711, 8.036], [9.171, 8.191, 10.919], [8.603, 4.662, 0.454], [8.398, 9.838, 3.286], [6.584, 7.853, 5.12], [1.113, 9.482, 2.685]]}}, "run_times": ["melt and quench on the learned potential PET-MAD-S 1.6 (with VASP's single points, to correct its pressure), 6 runs (98 to 101 atoms): 5,448 to 6,716 s each on 4 vCPUs (AMD EPYC, Intel Xeon).", "r²SCAN+rVV10 relaxation in VASP, 6 runs (98 to 101 atoms): 386 to 1,982 s each on 16 vCPUs (AMD EPYC, Intel Xeon).", "r²SCAN response to a field in VASP, 4 runs (98 to 101 atoms): 2,167 to 2,618 s each on 16 vCPUs (AMD EPYC).", "r²SCAN+rVV10 force constants in VASP, 4 runs (98 to 101 atoms): 397 to 826 s each on 16 vCPUs (AMD EPYC, Intel Xeon).", "r²SCAN+rVV10 elastic constants in VASP, 6 runs (98 to 101 atoms): 994 to 1,693 s each on 16 vCPUs (AMD EPYC, Intel Xeon).", "HSE06 levels in VASP, 4 runs (98 to 101 atoms): 252 to 282 s each on 16 vCPUs (AMD EPYC).", "r²SCAN optical spectrum in VASP, 4 runs (98 to 101 atoms): 648 to 1,214 s each on 16 vCPUs (AMD EPYC, Intel Xeon).", "r²SCAN response to a field in VASP (again, by damped steps, as the Born charges had missed their sum rule) (98 atoms): 3,393 s on 16 vCPUs (AMD EPYC)."]}